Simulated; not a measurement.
{"material": "amorphous AlInO₃ on GaN", "family": "amorphous insulators on GaN and silicon carbide", "design": {"channel": "GaN", "host": "Al", "guest": "In", "share": 0.5, "nitrogen": 0}, "what": "one cell of amorphous AlInO₃", "formula": "Al24In24O72", "method": "Quenched from the melt with the learned potential PET-MAD, which also gave the vibrations, and relaxed with its cell in r²SCAN (our DFT code). The gap with vibrations is from one snapshot, so its difference from the gap at rest is noisy. A gap is at Γ. It passes over one filled level for every 20 anions, and up to as many empty ones that are spread over fewer than ten atoms. The optical permittivity is from r²SCAN in VASP.", "check_against_measurements": {"summary": "Barriers for holes were compared with 18 photoemission values from three groups, mostly of simple oxides on GaN. A change of insulator within one group's values was 0.63 eV off, against 1.03 eV for predicting no change, but among the metal oxides alone it was hardly better than predicting no change. Barriers for electrons failed the same check (1.6 eV off, no better than no change), and oxynitrides, the interface's own dipole and the other properties are unchecked.", "properties": {"barrier for holes": {"bar": "missed, with an error in a change of 0.63 eV, where 0.5 was allowed and predicting no change gives 1.03", "least_change_taken_as_resolved": "0.65 eV"}}, "failed": {"barrier for electrons": "an error in a change of 1.63 eV, against a bar of 0.50 and 1.60 for predicting no change"}}, "known_limit": "Against 12 measured cases on GaN and SiC, ten of this method's conduction edges were within about 0.8 eV, as often high as low. MgO's was about 3 eV too low, and that of an oxide of Al and Ti 1.5 eV too high. So a change in the barrier for electrons between insulators was no better than predicting none.", "caveats": ["By our own rule, a cell is partly crystallised if its cations' strongest Bragg peak is over half a perfect crystal's. Glassy ones have 0.15 to 0.4 of it, and some lie between.", "The hybrid's gaps of these glasses can miss those of real films by about 2 eV either way. Silica's is 9.9 eV against a measured 8.9 (Afanas'ev and Stesmans, 2000), and MgO's barriers on GaN are 2.3 eV for holes and 0.1 for electrons, against a measured 1.2 and 2.8 (Supardan and colleagues, 2019)."], "quench_ps": 14.4, "partly_crystallised": false, "density_g_cm3": 4.87, "optical_permittivity_zz": 3.44, "gap_ev": {"r2scan": 2.214, "hse06": 3.274, "dielectric_dependent_pbe0": 4.401, "dielectric_dependent_pbe0_with_vibrations": 4.192}, "cations": {"Al": {"anions_around": 4.292, "median_bond_angstrom": 1.783}, "In": {"anions_around": 5.167, "median_bond_angstrom": 2.151}}, "largest_force_left_ev_angstrom": 0.034, "structure_from_learned_potential": {"lattice_angstrom": [[11.602, 0.0, 0.0], [0.0, 11.602, 0.0], [0.0, 0.0, 11.602]], "sites_fractional": [["O", 0.3881, 0.5886, 0.8928], ["O", 0.4555, 0.0296, 0.7212], ["O", 0.8063, 0.5834, 0.3992], ["O", 0.7313, 0.3789, 0.451], ["O", 0.1933, 0.6928, 0.4699], ["Al", 0.9947, 0.2754, 0.3783], ["Al", 0.7276, 0.5515, 0.8184], ["O", 0.0698, 0.9445, 0.9388], ["O", 0.6549, 0.2112, 0.2235], ["In", 0.1653, 0.5117, 0.4735], ["O", 0.8317, 0.0313, 0.9981], ["O", 0.6231, 0.6325, 0.7573], ["Al", 0.6685, 0.3282, 0.9742], ["O", 0.8066, 0.7682, 0.2601], ["Al", 0.6377, 0.0805, 0.3231], ["O", 0.196, 0.9144, 0.6446], ["Al", 0.4853, 0.656, 0.7959], ["O", 0.932, 0.227, 0.5104], ["O", 0.2052, 0.498, 0.0237], ["Al", 0.7744, 0.9995, 0.8519], ["Al", 0.2681, 0.4117, 0.1322], ["In", 0.3292, 0.7238, 0.9883], ["Al", 0.8038, 0.764, 0.9746], ["In", 0.7144, 0.5388, 0.5447], ["Al", 0.3148, 0.7647, 0.4258], ["O", 0.243, 0.362, 0.7894], ["O", 0.5528, 0.6062, 0.4812], ["O", 0.9712, 0.5907, 0.1784], ["Al", 0.4689, 0.525, 0.5768], ["O", 0.4098, 0.0667, 0.9585], ["In", 0.94, 0.1942, 0.691], ["O", 0.88, 0.8737, 0.4678], ["O", 0.7848, 0.6101, 0.9465], ["In", 0.9292, 0.0068, 0.3533], ["O", 0.2977, 0.1026, 0.4867], ["Al", 0.9809, 0.0702, 0.954], ["In", 0.0597, 0.8114, 0.5011], ["O", 0.1843, 0.3388, 0.5295], ["O", 0.5536, 0.979, 0.4425], ["O", 0.1907, 0.7371, 0.1001], ["Al", 0.7804, 0.2509, 0.5062], ["Al", 0.6997, 0.8583, 0.207], ["In", 0.1224, 0.3406, 0.9329], ["In", 0.6816, 0.3801, 0.2827], ["O", 0.9863, 0.4719, 0.9391], ["In", 0.5336, 0.9058, 0.9818], ["O", 0.4103, 0.3707, 0.0936], ["O", 0.9346, 0.759, 0.0502], ["O", 0.3967, 0.6101, 0.6778], ["O", 0.7355, 0.9958, 0.6864], ["In", 0.5679, 0.7881, 0.4632], ["O", 0.5609, 0.2257, 0.9668], ["In", 0.3946, 0.0269, 0.3519], ["Al", 0.4613, 0.7379, 0.2054], ["In", 0.2571, 0.5417, 0.7783], ["O", 0.5775, 0.4324, 0.6278], ["O", 0.525, 0.0333, 0.2188], ["O", 0.4604, 0.6226, 0.1094], ["O", 0.6825, 0.1463, 0.4593], ["O", 0.9857, 0.7821, 0.6666], ["In", 0.8487, 0.4714, 0.0616], ["Al", 0.5086, 0.4824, 0.1202], ["O", 0.1092, 0.1633, 0.9076], ["In", 0.9905, 0.5275, 0.7549], ["O", 0.8245, 0.544, 0.6994], ["O", 0.1307, 0.5399, 0.6473], ["O", 0.292, 0.8813, 0.3305], ["O", 0.5262, 0.4686, 0.2739], ["O", 0.2759, 0.4498, 0.2819], ["O", 0.7701, 0.2678, 0.6569], ["In", 0.5922, 0.0695, 0.6061], ["O", 0.9981, 0.1297, 0.1008], ["O", 0.6461, 0.4386, 0.0785], ["O", 0.8053, 0.8437, 0.8446], ["In", 0.1814, 0.8894, 0.1874], ["Al", 0.1586, 0.3031, 0.6745], ["O", 0.3931, 0.2009, 0.2887], ["O", 0.2225, 0.0524, 0.1348], ["Al", 0.8343, 0.7344, 0.409], ["O", 0.7283, 0.7408, 0.5345], ["O", 0.8086, 0.293, 0.017], ["O", 0.6265, 0.0209, 0.8881], ["O", 0.1134, 0.6549, 0.8464], ["O", 0.6814, 0.4056, 0.8429], ["Al", 0.5147, 0.1199, 0.85], ["Al", 0.6447, 0.3295, 0.7143], ["O", 0.3622, 0.4749, 0.4818], ["In", 0.3654, 0.8809, 0.7083], ["Al", 0.949, 0.7486, 0.2065], ["Al", 0.1768, 0.0464, 0.5624], ["Al", 0.1265, 0.1695, 0.1664], ["O", 0.7515, 0.994, 0.2612], ["O", 0.9083, 0.0744, 0.8108], ["O", 0.1833, 0.2912, 0.1012], ["In", 0.8168, 0.8421, 0.6562], ["Al", 0.4021, 0.5197, 0.3427], ["O", 0.2662, 0.8603, 0.8667], ["O", 0.1191, 0.2128, 0.314], ["In", 0.0711, 0.6223, 0.0237], ["O", 0.02, 0.4314, 0.3863], ["O", 0.8458, 0.4222, 0.2326], ["O", 0.0781, 0.989, 0.4612], ["O", 0.0235, 0.3446, 0.7403], ["O", 0.4054, 0.8139, 0.5377], ["Al", 0.9259, 0.5307, 0.3169], ["In", 0.2747, 0.2681, 0.3972], ["O", 0.5623, 0.2086, 0.7337], ["O", 0.0137, 0.886, 0.2411], ["O", 0.3865, 0.6731, 0.3255], ["In", 0.0954, 0.8368, 0.7986], ["O", 0.6847, 0.8256, 0.0587], ["O", 0.126, 0.1544, 0.656], ["In", 0.8188, 0.1519, 0.1347], ["In", 0.4762, 0.1893, 0.1249], ["In", 0.2331, 0.034, 0.9463], ["O", 0.5792, 0.7966, 0.2795], ["O", 0.8916, 0.1799, 0.3061], ["O", 0.477, 0.7997, 0.8409], ["O", 0.983, 0.6915, 0.3682], ["O", 0.4134, 0.8413, 0.1006]]}, "structure_after_r2scan": {"lattice_angstrom": [[11.899, 0.167, -0.162], [0.167, 11.499, -0.121], [-0.162, -0.121, 11.358]], "sites_fractional": [["O", 0.3868, 0.5888, 0.8929], ["O", 0.4549, 0.0337, 0.7214], ["O", 0.8062, 0.5812, 0.401], ["O", 0.736, 0.3763, 0.4496], ["O", 0.1969, 0.6949, 0.4607], ["Al", 0.9934, 0.2733, 0.3822], ["Al", 0.7269, 0.552, 0.8188], ["O", 0.0745, 0.9433, 0.9494], ["O", 0.6558, 0.2121, 0.2209], ["In", 0.1704, 0.5126, 0.4641], ["O", 0.8335, 0.0349, 0.9971], ["O", 0.6176, 0.6304, 0.7605], ["Al", 0.6668, 0.3316, 0.9745], ["O", 0.8077, 0.764, 0.2613], ["Al", 0.6387, 0.083, 0.319], ["O", 0.1972, 0.91, 0.6418], ["Al", 0.4828, 0.6551, 0.799], ["O", 0.933, 0.2237, 0.514], ["O", 0.2039, 0.4962, 0.0169], ["Al", 0.7697, 0.9991, 0.8529], ["Al", 0.2648, 0.4116, 0.1297], ["In", 0.3276, 0.7272, 0.9905], ["Al", 0.8027, 0.7636, 0.9764], ["In", 0.7143, 0.5381, 0.5449], ["Al", 0.3148, 0.7685, 0.4246], ["O", 0.2432, 0.3596, 0.7891], ["O", 0.556, 0.6084, 0.4872], ["O", 0.9738, 0.5849, 0.1802], ["Al", 0.4734, 0.5246, 0.5765], ["O", 0.4083, 0.0784, 0.9608], ["In", 0.9477, 0.1929, 0.6976], ["O", 0.8814, 0.8736, 0.4735], ["O", 0.7814, 0.6093, 0.952], ["In", 0.9232, 0.0051, 0.3567], ["O", 0.2961, 0.0929, 0.4815], ["Al", 0.9802, 0.0673, 0.9537], ["In", 0.0612, 0.808, 0.5025], ["O", 0.1927, 0.3417, 0.5287], ["O", 0.5506, 0.981, 0.439], ["O", 0.1921, 0.7365, 0.1009], ["Al", 0.7832, 0.2465, 0.5071], ["Al", 0.6991, 0.8548, 0.2106], ["In", 0.1205, 0.3425, 0.9269], ["In", 0.683, 0.3858, 0.2776], ["O", 0.9859, 0.4768, 0.9346], ["In", 0.5322, 0.9106, 0.9896], ["O", 0.4038, 0.3692, 0.0918], ["O", 0.9336, 0.7561, 0.0516], ["O", 0.3959, 0.6093, 0.6767], ["O", 0.7282, 0.9942, 0.6898], ["In", 0.5669, 0.7887, 0.468], ["O", 0.5614, 0.2319, 0.9647], ["In", 0.3964, 0.0219, 0.34], ["Al", 0.4637, 0.7379, 0.2078], ["In", 0.2589, 0.5401, 0.7742], ["O", 0.5812, 0.4277, 0.6229], ["O", 0.5295, 0.0331, 0.2098], ["O", 0.4566, 0.6213, 0.1097], ["O", 0.6857, 0.1428, 0.4603], ["O", 0.9886, 0.7793, 0.6695], ["In", 0.8557, 0.4722, 0.0588], ["Al", 0.5017, 0.4788, 0.1193], ["O", 0.1027, 0.1626, 0.9024], ["In", 0.9928, 0.5366, 0.7464], ["O", 0.824, 0.548, 0.7019], ["O", 0.1307, 0.5448, 0.6407], ["O", 0.2895, 0.8827, 0.3253], ["O", 0.5211, 0.4639, 0.2759], ["O", 0.2707, 0.4596, 0.2795], ["O", 0.7752, 0.2646, 0.6614], ["In", 0.5892, 0.0691, 0.6041], ["O", 0.9972, 0.1343, 0.1002], ["O", 0.6387, 0.4392, 0.0831], ["O", 0.8048, 0.842, 0.8454], ["In", 0.1681, 0.8928, 0.1856], ["Al", 0.1599, 0.3022, 0.6704], ["O", 0.3925, 0.199, 0.2867], ["O", 0.2199, 0.0535, 0.1385], ["Al", 0.833, 0.7327, 0.4141], ["O", 0.7292, 0.745, 0.5349], ["O", 0.8064, 0.2963, 0.0143], ["O", 0.6246, 0.0203, 0.8943], ["O", 0.118, 0.6571, 0.8469], ["O", 0.682, 0.4074, 0.8427], ["Al", 0.5153, 0.1228, 0.8495], ["Al", 0.6488, 0.3261, 0.7124], ["O", 0.3671, 0.4741, 0.4808], ["In", 0.3663, 0.8856, 0.7104], ["Al", 0.947, 0.7432, 0.2106], ["Al", 0.1783, 0.042, 0.5567], ["Al", 0.1235, 0.1729, 0.1667], ["O", 0.751, 0.9906, 0.2651], ["O", 0.9096, 0.0638, 0.8058], ["O", 0.1799, 0.2922, 0.1018], ["In", 0.8228, 0.8463, 0.6571], ["Al", 0.3991, 0.5195, 0.3408], ["O", 0.2677, 0.8683, 0.8692], ["O", 0.1165, 0.2121, 0.3177], ["In", 0.0725, 0.6234, 0.0243], ["O", 0.0191, 0.428, 0.3907], ["O", 0.8453, 0.4213, 0.2306], ["O", 0.0749, 0.9859, 0.4591], ["O", 0.0278, 0.349, 0.7347], ["O", 0.4069, 0.8182, 0.5382], ["Al", 0.9251, 0.5276, 0.3204], ["In", 0.2752, 0.2586, 0.3989], ["O", 0.5668, 0.208, 0.7317], ["O", 0.0099, 0.8796, 0.2464], ["O", 0.3923, 0.6754, 0.3279], ["In", 0.1003, 0.8384, 0.8009], ["O", 0.6856, 0.826, 0.0585], ["O", 0.129, 0.1535, 0.6515], ["In", 0.8198, 0.1573, 0.1345], ["In", 0.4756, 0.1919, 0.1202], ["In", 0.234, 0.0405, 0.9487], ["O", 0.5832, 0.7928, 0.2806], ["O", 0.8904, 0.1795, 0.3071], ["O", 0.4737, 0.8011, 0.8455], ["O", 0.9793, 0.6849, 0.3762], ["O", 0.4158, 0.8438, 0.1034]]}, "run_times": ["r²SCAN and HSE06 on the channel's crystal in our DFT code (4 atoms): 11 s on 16 vCPUs (Intel Xeon).", "melt, quench and vibrations of the glass with PET-MAD, 6 runs (120 atoms): 2,174 to 2,295 s each on 4 vCPUs (AMD EPYC).", "r²SCAN relaxation of the glass in our DFT code, 6 runs (120 atoms): 170 to 419 s each on 16 vCPUs (AMD EPYC).", "levels of the glass in our DFT code, once with HSE06 and twice with dielectric-dependent PBE0, 6 runs (120 atoms): 229 to 1,164 s each on 16 vCPUs (AMD EPYC, Intel Xeon).", "melt and quench of the insulator on the channel with PET-MAD, 10 runs (302 atoms): 689 to 1,858 s each on 16 vCPUs (AMD EPYC, Intel Xeon).", "r²SCAN relaxation of the stack in our DFT code, 10 runs (392 atoms): 281 to 630 s each on 16 vCPUs (AMD EPYC, Intel Xeon)."]}